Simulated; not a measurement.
{"material": "WB₂ on 6H-SiC(000-1)", "family": "contacts to silicon carbide", "design": {"semiconductor": "6H-SiC", "face": "(000-1)", "contact": "WB2"}, "name": "WB₂ on 6H-SiC(000-1)", "semiconductor": "6H-SiC", "semiconductor_face": "(000-1)", "contact": "WB2", "contact_structure": "relaxed from COD 1510852", "contact_space_group": "P6_3/mmc", "spin": "none, so any magnetic order is left out", "terminating_element": null, "segregated_element": null, "method": "Periodic cells of alternating semiconductor and contact, each with two interfaces and its own orientation of the contact, which takes the strain. The learned potential PET-MAD chose each cell's endings and arrangement. Our DFT code then relaxed all but the semiconductor's middle in r²SCAN (PAW, 480 eV). A barrier joins r²SCAN's Fermi level to the bulk's HSE06 band edges through the electrostatic potential in that middle, with spin–orbit coupling in the valence edge. It is the named face's, and the interface energy is the mean of that face's and the opposite one's. The interface energy is against the bulk semiconductor and the strained contact, whose strain energy is the learned potential's, at the chemical potentials given, which are in the middle of any range that is left free, and against the pure element for any added atoms. That with no reservoir has each cell at the potentials that favour it least, of those that the two crystals allow. A relaxation has settled once its forces are under 0.12 eV/Å and the next step promises under 0.03 eV, or once they are under 0.35 eV/Å and two steps have gained under 0.03 eV.", "check_against_measurements": {"summary": "This method failed its comparison with measurements on such contacts. Against 8 published barriers of cleanly laid or reacted contacts on bare 6H-SiC, it was 0.39 eV off (root mean square), and 0.18 eV too high on average. Seven more, on oxygen-covered 3C-SiC, were 0.71 eV too low. Over all 15, the difference between two contacts was 0.51 eV off, which is worse than the 0.41 eV of predicting none, and had the right sign in only 12 of 23 pairs that differ by 0.2 eV or more. Most compounds, and interface energies, are unchecked. The calculated gaps are 0.11 to 0.14 eV under the measured ones in Hara's thesis (Kyoto University). So these values are this method's, and aren't known to be a real contact's.", "properties": {}}, "notes": ["with one cell, the barrier is that of the arrangement found, and another search could give a different one", "on this polar face the barrier is rough, as the potential's slope in the semiconductor's middle is followed in a straight line to the face", "every interface is clean and at 0 K; the search lets the outer 3 to 4 Å of each crystal mix, which for a reactive metal can take up most or all of the contact, as that may be only 11 Å thick", "the search is short and can miss the lowest arrangement, and the barriers have no image lowering or band bending", "the k-mesh is shifted to leave out the zone's centre, so states at a band's very edge aren't sampled; a negative barrier means that the Fermi level lies in the band, and its size is rough", "VASP supplied the band edges' small steps from the k-mesh to the true extrema, and the spin–orbit shift", "the search could add or remove outer atoms, so the element that meets the contact needn't be the one that usually ends this face"], "electron_barrier_eV": 0.18, "hole_barrier_eV": 2.72, "hse06_band_gap_eV": 2.91, "interface_energy_J_per_m2": 1.19, "interface_energy_with_no_reservoir_J_per_m2": 1.53, "values_are": "means over the cells", "cells_without_a_result": 0, "barrier_standard_error_eV": 0.27, "barrier_standard_error_is": "from the 0.27 eV by which such a contact's cells usually scatter", "chemical_potentials_against_the_elements_eV": {"Si": -0.36, "C": -0.36, "W": -0.5, "B": -0.25}, "cells": [{"contact_face": "(0001)", "contact_strains_percent": [2.2, 2.2], "area_angstrom2": 24.6, "formula": "C24B30Si27W15", "electron_barrier_eV": 0.18, "hole_barrier_eV": 2.72, "interface_energy_J_per_m2": 1.19, "rough_electron_barrier_at_the_opposite_face_eV": 0.83, "k_mesh": [6, 6, 1], "largest_force_eV_per_angstrom": 0.075, "relaxation_settled": true, "thickest_mixed_layer_angstrom": 0.0, "contact_atoms": 45, "contact_atoms_over_3.6_angstrom_from_the_semiconductors": 33, "structure_from_the_learned_potential": {"lattice_angstrom": [[4.615, 2.664, 0.0], [-4.615, 2.664, 0.0], [-3.078, -0.003, 39.4]], "species": ["B", "B", "B", "W", "W", "W", "B", "B", "B", "B", "B", "B", "Si", "Si", "Si", "C", "C", "C", "Si", "Si", "Si", "C", "C", "C", "Si", "Si", "Si", "C", "C", "C", "Si", "Si", "Si", "C", "C", "C", "Si", "Si", "Si", "C", "C", "C", "Si", "Si", "Si", "C", "C", "C", "Si", "Si", "Si", "C", "C", "C", "Si", "Si", "Si", "C", "C", "C", "Si", "Si", "Si", "W", "W", "W", "B", "B", "B", "B", "B", "B", "W", "W", "W", "B", "B", "B", "B", "B", "B", "W", "W", "W", "B", "B", "B", "B", "B", "B", "W", "W", "W", "B", "B", "B"], "cartesian_positions_angstrom": [[-0.003, 1.78, -15.665], [-3.08, 1.78, -15.665], [3.074, 1.78, -15.665], [-0.003, 3.558, -14.119], [-1.542, 0.893, -14.119], [1.535, 0.893, -14.119], [-4.618, 2.669, -12.62], [-1.541, 2.669, -12.62], [1.536, 2.669, -12.62], [-1.542, 4.445, -12.461], [-3.08, 1.781, -12.461], [-0.004, 1.781, -12.461], [3.078, 1.778, -10.385], [-3.076, 1.778, -10.385], [0.0, 1.778, -10.385], [0.0, 3.554, -9.765], [1.539, 0.89, -9.766], [3.077, 3.554, -9.764], [3.077, 3.554, -7.872], [-3.077, 3.554, -7.874], [0.0, 3.554, -7.873], [4.615, 2.666, -7.246], [1.538, 2.666, -7.246], [-1.539, 2.666, -7.246], [-1.537, 2.666, -5.352], [0.001, 0.001, -5.353], [1.539, 2.666, -5.352], [1.539, 0.889, -4.718], [-1.538, 0.889, -4.718], [0.001, 3.554, -4.718], [1.538, 0.888, -2.831], [-1.538, 0.888, -2.831], [0.0, 3.553, -2.831], [0.0, 1.776, -2.204], [1.538, 4.441, -2.204], [-1.538, 4.441, -2.204], [0.0, 1.776, -0.317], [1.538, 4.441, -0.317], [-1.538, 4.441, -0.317], [-1.538, 2.664, 0.307], [0.0, 0.0, 0.307], [1.538, 2.664, 0.307], [-1.538, 2.664, 2.2], [0.0, 0.0, 2.2], [1.538, 2.664, 2.2], [0.0, 1.776, 2.831], [1.538, 4.441, 2.831], [-1.538, 4.441, 2.831], [-0.0, 1.775, 4.709], [1.538, 4.439, 4.709], [-1.538, 4.439, 4.709], [1.538, 0.886, 5.352], [-1.538, 0.886, 5.352], [0.0, 3.551, 5.352], [-1.539, 0.886, 7.223], [1.538, 0.885, 7.223], [-0.0, 3.55, 7.223], [1.538, 2.662, 7.865], [-1.538, 2.662, 7.865], [-0.0, -0.003, 7.865], [1.541, 2.664, 9.728], [-1.535, 2.664, 9.728], [0.003, -0.0, 9.728], [1.542, 0.888, 11.499], [-1.535, 0.888, 11.499], [0.004, 3.553, 11.499], [0.003, 0.001, 13.03], [-1.535, 2.665, 13.03], [1.542, 2.665, 13.03], [-3.073, 1.778, 13.064], [3.08, 1.778, 13.064], [0.003, 1.778, 13.064], [-1.535, 0.89, 14.599], [0.003, 3.554, 14.599], [1.541, 0.89, 14.599], [3.077, 1.777, 16.168], [0.001, 1.777, 16.168], [-3.076, 1.777, 16.168], [0.0, 3.552, 16.823], [1.539, 0.888, 16.823], [-1.538, 0.888, 16.823], [3.076, 1.778, 18.392], [-0.0, 1.778, 18.392], [-3.077, 1.778, 18.392], [-0.001, 3.556, 19.952], [1.538, 0.891, 19.952], [-1.539, 0.891, 19.952], [-0.001, 0.003, 19.952], [1.538, 2.667, 19.952], [-1.539, 2.667, 19.952], [3.074, 1.78, 21.51], [-0.003, 1.78, 21.51], [-3.079, 1.78, 21.51], [-0.004, 3.555, 23.079], [1.534, 0.89, 23.079], [-1.542, 0.89, 23.079]]}, "structure_relaxed_in_r2scan": {"lattice_angstrom": [[4.615, 2.664, 0.0], [-4.615, 2.664, 0.0], [-3.075, -0.003, 39.331]], "species": ["B", "B", "B", "W", "W", "W", "B", "B", "B", "B", "B", "B", "Si", "Si", "Si", "C", "C", "C", "Si", "Si", "Si", "C", "C", "C", "Si", "Si", "Si", "C", "C", "C", "Si", "Si", "Si", "C", "C", "C", "Si", "Si", "Si", "C", "C", "C", "Si", "Si", "Si", "C", "C", "C", "Si", "Si", "Si", "C", "C", "C", "Si", "Si", "Si", "C", "C", "C", "Si", "Si", "Si", "W", "W", "W", "B", "B", "B", "B", "B", "B", "W", "W", "W", "B", "B", "B", "B", "B", "B", "W", "W", "W", "B", "B", "B", "B", "B", "B", "W", "W", "W", "B", "B", "B"], "cartesian_positions_angstrom": [[-0.001, 1.782, -15.618], [-3.078, 1.782, -15.618], [3.076, 1.782, -15.618], [-0.001, 3.561, -14.074], [-1.54, 0.896, -14.074], [1.537, 0.896, -14.074], [-4.616, 2.672, -12.626], [-1.54, 2.672, -12.626], [1.537, 2.672, -12.626], [-1.539, 4.446, -12.44], [-3.078, 1.781, -12.44], [-0.001, 1.781, -12.44], [3.076, 1.774, -10.384], [-3.077, 1.774, -10.384], [-0.001, 1.774, -10.384], [-0.001, 3.551, -9.756], [1.538, 0.886, -9.756], [3.076, 3.551, -9.756], [3.076, 3.551, -7.87], [-3.077, 3.552, -7.87], [-0.001, 3.552, -7.87], [4.615, 2.664, -7.244], [1.537, 2.664, -7.243], [-1.539, 2.663, -7.244], [-1.538, 2.664, -5.35], [0.0, 0.0, -5.35], [1.538, 2.665, -5.35], [1.539, 0.888, -4.717], [-1.538, 0.888, -4.717], [-0.0, 3.553, -4.717], [1.538, 0.888, -2.831], [-1.538, 0.888, -2.831], [0.0, 3.553, -2.831], [0.0, 1.776, -2.204], [1.538, 4.441, -2.204], [-1.538, 4.441, -2.204], [0.0, 1.776, -0.317], [1.538, 4.441, -0.317], [-1.538, 4.441, -0.317], [-1.538, 2.664, 0.307], [0.0, 0.0, 0.307], [1.538, 2.664, 0.307], [-1.538, 2.664, 2.2], [0.0, 0.0, 2.2], [1.538, 2.664, 2.2], [0.0, 1.776, 2.831], [1.538, 4.441, 2.831], [-1.538, 4.441, 2.831], [0.0, 1.777, 4.717], [1.539, 4.442, 4.717], [-1.538, 4.441, 4.717], [1.539, 0.889, 5.35], [-1.538, 0.888, 5.35], [0.001, 3.553, 5.35], [-1.538, 0.889, 7.236], [1.538, 0.889, 7.236], [0.0, 3.552, 7.236], [1.539, 2.665, 7.858], [-1.539, 2.665, 7.858], [0.0, -0.0, 7.858], [1.539, 2.663, 9.738], [-1.537, 2.663, 9.738], [0.001, -0.001, 9.738], [1.539, 0.89, 11.472], [-1.537, 0.89, 11.472], [0.001, 3.554, 11.472], [0.001, -0.003, 13.024], [-1.537, 2.662, 13.024], [1.539, 2.662, 13.024], [-3.076, 1.775, 13.05], [3.078, 1.775, 13.05], [0.001, 1.775, 13.05], [-1.537, 0.886, 14.584], [0.001, 3.551, 14.584], [1.539, 0.886, 14.584], [3.078, 1.774, 16.155], [0.001, 1.774, 16.155], [-3.076, 1.774, 16.155], [0.001, 3.553, 16.8], [1.539, 0.888, 16.8], [-1.537, 0.888, 16.8], [3.078, 1.773, 18.37], [0.001, 1.773, 18.37], [-3.076, 1.773, 18.37], [0.001, 3.555, 19.923], [1.539, 0.891, 19.923], [-1.537, 0.891, 19.923], [0.001, 0.005, 19.922], [1.539, 2.669, 19.922], [-1.537, 2.669, 19.922], [3.078, 1.783, 21.488], [0.001, 1.783, 21.488], [-3.076, 1.783, 21.488], [0.001, 3.555, 23.037], [1.539, 0.891, 23.037], [-1.537, 0.891, 23.037]]}}], "notes_on_the_results": {"notes": ["the search could add or remove atoms at the chemical potentials given, as if from a reservoir, and the interface energy includes what that gained; had the two crystals been their only source, with pure elements left over, the same cells would give 1.53 J/m², or less if those elements reacted in turn"]}, "run_times": ["structure search with the learned potential PET-MAD, 2 runs (96 to 278 atoms): 742 to 1,886 s each on 16 vCPUs (AMD EPYC).", "r²SCAN relaxation in our DFT code (96 atoms): 242 s on 16 vCPUs (Intel Xeon).", "r²SCAN single point in our DFT code (96 atoms): 147 s on 16 vCPUs (AMD EPYC)."]}